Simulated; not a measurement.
{"title": "The residual resistivity of TaN (WC type) with C on sites of N, 5.9 for each 100 of all its sites, which is 12% of its N sites: a null result", "composition, at.%": {"Ta": 50.0, "N": 44.1, "C": 5.9}, "the perfect crystal": "TaN (WC type), P-6m2 (187)", "series": ["The residual resistivity of TaN (WC type) with C on sites of N", "The residual resistivity of TaN (WC type) with defects, about 6 for each 100 of all the crystal's sites", "The residual resistivity of nitrides with C on sites of N, about 6 for each 100 of all the crystal's sites"], "method": "The Kubo–Greenwood formula, summed by our own script on the levels and velocities of plane-wave PAW DFT in VASP 6.6.1, in r²SCAN, PBEsol and LDA, all on structures that PBEsol relaxed at 520 eV on 2×2×2 k-points. Each method has one self-consistent run on each cell, on 8 other inequivalent k-points, at 400 eV, with a Gaussian smearing of 0.1 eV and the PBE PAW datasets C, N and Ta. The runs have no spin, and no moments were tried. A periodic cell conducts perfectly by itself, so each one's conductivity, as a mean over directions, was summed with an added scattering rate η of 0.1 to 0.5 eV (a Lorentzian's half width), and fitted to 1/(ρ + aη) + cη. The result is the cells' mean ρ, and the extrapolation is our own. The atoms are at rest, so it leaves out phonons, as well as grain boundaries, surfaces, spin–orbit coupling and localisation beyond the cell.", "structures found by": "Three supercells of different shapes each had 102 Ta and 102 N sites. In each, 12 random N atoms were replaced by C. Each cell was shaken and relaxed on the learned potential PET-MAD, and PBEsol then relaxed its atoms and its cell. The disorder is frozen in, and wasn't annealed. We didn't calculate whether the crystal would hold so much, or would hold it in this form, so a real film may instead have other defects, clusters or a second phase.", "our tests": "We compared about 680 of our results with about 3 defects for each 100 sites, in PBEsol, with the dilute limit by another method and program, which they needn't match exactly. In hosts with ample carriers, about 530 defects with no spin gave a median of 0.99 times that limit, with four fifths between 0.78 and 1.22 times, and all between 0.3 and 2.5. Another 70 weak scatterers, whose limit is under 5 µΩ·cm, gave 0.8 to 2.3 times, and 34 that were run with spin 0.2 to 1.9. In semimetals and other hosts with few carriers, 46 gave 0.1 to 3.3 times. That leaves out the cases that we call unresolved and ten whose guests lay in another place, and no larger amount was compared. The functionals share these errors, so their spread is no bound on them.", "lab check": "This method narrowly passed its lab check on crystals. r²SCAN (or PBEsol, for three with moments) was off by a factor of 1.32 on average, where our limit for passing is 1.35, against the measured residual resistivities of 21 crystals with 2 to 26% of vacancies or solutes. It gave 0.6 to 1.3 times the measured value, but 3.5 times for one nitride whose perfect crystal is unstable. It put in the right order all ten pairs that differ only in amount, and whose measured values differ by over 20%. None had interstitials or exchanged atoms, and none was of NiAl, TiN, Ru, Mo, Rh or Ir.", "results": {"r²SCAN": {"the residual resistivity, in µΩ·cm": null, "what the fit gave, which isn't to be taken as the resistivity, µΩ·cm": 26.0, "the same for the perfect crystal, which should give zero, µΩ·cm": 268.8, "states at the Fermi level, per eV and atom": 0.31}, "PBEsol": {"the residual resistivity, in µΩ·cm": null, "what the fit gave, which isn't to be taken as the resistivity, µΩ·cm": 28.2, "the same for the perfect crystal, which should give zero, µΩ·cm": 179.2, "states at the Fermi level, per eV and atom": 0.32, "the perfect crystal's states there": 0.033}, "LDA": {"the residual resistivity, in µΩ·cm": null, "what the fit gave, which isn't to be taken as the resistivity, µΩ·cm": 32.4, "the same for the perfect crystal, which should give zero, µΩ·cm": 178.3, "states at the Fermi level, per eV and atom": 0.31, "the perfect crystal's states there": 0.033}}, "each element's rough share of the states at the Fermi level within the atoms' spheres, in r²SCAN, %": {"Ta": 94, "N": 5, "C": 1}, "the relaxed cells, in PBEsol": {"density, g/cm³": 15.1, "the perfect crystal's density, g/cm³": 15.2, "swelling over the perfect crystal with as many sites, % by volume (unsure by 0.5 points or more)": 0.6, "the largest principal strain of any cell against the perfect crystal, at equal volumes, % (unsure by up to 2 points)": 0.4, "rms move of the atoms from their sites, Å": 0.01, "shortest and typical distance from an atom of the first element to the nearest of the second, Å": {"C–C": [2.87, 2.95], "C–N": [2.86, 2.87], "C–Ta": [2.2, 2.21], "N–N": [2.85, 2.86], "N–Ta": [2.19, 2.21], "Ta–Ta": [2.84, 2.86]}}, "the first cell": {"vectors, Å": [[8.803, 0.002, -8.605], [5.869, 10.167, 5.735], [7.334, -7.626, 8.605]], "atoms, Å": [["C", 5.89, -1.69, 4.3], ["C", 5.87, 3.39, 4.3], ["C", 11.73, -1.7, -1.43], ["C", 8.8, 3.4, 1.43], ["C", 7.34, 5.93, 7.17], ["C", 13.21, 0.86, -1.43], ["C", 11.75, 3.39, 4.3], ["C", 11.73, 3.37, 7.17], ["C", 10.27, 5.92, 10.04], ["C", 8.8, 8.48, 4.3], ["C", 13.22, 5.94, 7.17], ["C", 11.73, -1.68, -4.31], ["N", 1.45, 0.85, 1.43], ["N", 7.34, -4.24, 7.18], ["N", 4.4, 0.86, -1.44], ["N", 4.4, 0.85, 1.42], ["N", 4.4, 0.86, 4.29], ["N", 10.28, -4.23, 4.31], ["N", 10.27, -4.24, 7.17], ["N", 2.92, 3.39, 1.43], ["N", 8.82, -1.67, 1.43], ["N", 8.83, -1.7, 4.31], ["N", 8.81, -1.7, 7.18], ["N", 7.33, 0.86, -4.3], ["N", 7.33, 0.85, -1.44], ["N", 7.34, 0.84, 1.43], ["N", 7.36, 0.85, 4.3], ["N", 7.36, 0.84, 7.18], ["N", 5.86, 3.39, 1.43], ["N", 4.39, 5.94, 4.3], ["N", 13.2, -4.24, 1.44], ["N", 13.2, -4.24, 4.3], ["N", 5.86, 3.4, -1.44], ["N", 11.75, -1.7, 1.44], ["N", 11.74, -1.7, 4.3], ["N", 11.74, -1.7, 7.17], ["N", 11.73, -1.7, 10.04], ["N", 10.25, 0.87, -4.31], ["N", 10.25, 0.86, -1.44], ["N", 10.28, 0.84, 1.44], ["N", 10.28, 0.83, 4.3], ["N", 10.27, 0.83, 7.17], ["N", 10.27, 0.84, 10.04], ["N", 8.8, 3.4, -1.44], ["N", 8.8, 3.39, 4.3], ["N", 8.8, 3.38, 7.17], ["N", 7.33, 5.94, 1.42], ["N", 7.32, 5.94, 4.3], ["N", 16.13, -4.24, 1.44], ["N", 8.79, 3.39, -4.3], ["N", 14.7, -1.7, -1.42], ["N", 14.67, -1.7, 1.44], ["N", 14.67, -1.7, 4.3], ["N", 14.66, -1.7, 7.17], ["N", 13.21, 0.84, 1.44], ["N", 13.21, 0.83, 4.3], ["N", 13.21, 0.83, 7.17], ["N", 13.19, 0.84, 10.04], ["N", 5.85, 8.47, 4.3], ["N", 11.72, 3.4, -4.31], ["N", 11.73, 3.41, -1.44], ["N", 11.75, 3.39, 1.43], ["N", 11.74, 3.37, 10.05], ["N", 10.27, 5.94, -1.44], ["N", 10.27, 5.94, 1.42], ["N", 10.27, 5.95, 4.29], ["N", 10.26, 5.93, 7.16], ["N", 2.92, -1.67, 1.43], ["N", 17.6, -1.7, 1.44], ["N", 17.6, -1.69, 4.3], ["N", 16.14, 0.85, 1.44], ["N", 16.14, 0.84, 4.3], ["N", 16.13, 0.84, 7.17], ["N", 8.8, 8.47, 1.43], ["N", 14.67, 3.4, -1.43], ["N", 14.69, 3.39, 1.44], ["N", 14.69, 3.38, 4.29], ["N", 14.69, 3.38, 7.17], ["N", 14.67, 3.39, 10.04], ["N", 8.79, -6.77, 7.17], ["N", 13.18, 5.94, -1.43], ["N", 13.2, 5.94, 1.43], ["N", 13.22, 5.95, 4.29], ["N", 7.36, -4.25, 4.31], ["N", 11.74, 8.49, 1.43], ["N", 5.87, -1.68, -1.44], ["N", 5.88, -1.67, 1.43], ["N", 19.06, 0.85, 4.3], ["N", 11.73, 8.48, -1.44], ["N", 17.6, 3.38, 1.44], ["N", 17.61, 3.38, 4.31], ["N", 17.61, 3.39, 7.17], ["N", 11.74, -6.77, 4.3], ["N", 16.12, 5.92, 1.43], ["N", 16.14, 5.92, 4.31], ["N", 10.29, -4.24, 1.44], ["N", 14.65, 8.5, -1.44], ["N", 8.78, -1.68, -4.3], ["N", 8.8, -1.68, -1.44], ["N", 20.53, 3.38, 4.31], ["N", 14.66, -6.77, 1.44], ["N", 13.21, -4.26, -1.42], ["Ta", 22.0, 2.55, 5.74], ["Ta", 5.87, -5.09, 5.73], ["Ta", 4.4, -2.54, 2.88], ["Ta", 10.27, -7.62, 5.74], ["Ta", 2.93, 0.01, 0.0], ["Ta", 2.93, 0.0, 2.87], ["Ta", 8.81, -5.09, 2.86], ["Ta", 8.81, -5.09, 5.74], ["Ta", 8.8, -5.08, 8.6], ["Ta", 7.34, -2.53, 0.01], ["Ta", 7.35, -2.54, 2.87], ["Ta", 7.35, -2.55, 5.73], ["Ta", 13.2, -7.62, 2.87], ["Ta", 5.87, 0.01, -2.87], ["Ta", 5.87, 0.0, 0.0], ["Ta", 5.87, 0.01, 2.87], ["Ta", 5.88, 0.0, 5.73], ["Ta", 4.4, 2.54, 0.0], ["Ta", 4.4, 2.55, 2.87], ["Ta", 19.07, -2.54, 2.87], ["Ta", 11.74, -5.08, 0.0], ["Ta", 11.74, -5.08, 2.87], ["Ta", 11.74, -5.08, 5.74], ["Ta", 10.27, -2.54, -2.87], ["Ta", 10.27, -2.54, -0.01], ["Ta", 10.28, -2.54, 2.87], ["Ta", 10.28, -2.54, 5.74], ["Ta", 10.27, -2.54, 8.61], ["Ta", 8.79, 0.01, -5.74], ["Ta", 8.8, 0.01, -2.87], ["Ta", 8.8, 0.01, 0.0], ["Ta", 8.81, 0.0, 2.87], ["Ta", 8.81, -0.01, 5.74], ["Ta", 8.81, -0.01, 8.6], ["Ta", 7.33, 2.54, -2.87], ["Ta", 7.34, 2.55, 0.01], ["Ta", 7.34, 2.55, 2.87], ["Ta", 7.34, 2.55, 5.73], ["Ta", 5.87, 5.08, 0.0], ["Ta", 5.87, 5.08, 2.87], ["Ta", 5.87, 5.09, 5.74], ["Ta", 14.67, -5.09, 0.0], ["Ta", 14.67, -5.08, 2.87], ["Ta", 13.21, -2.54, -2.88], ["Ta", 13.21, -2.54, -0.01], ["Ta", 13.2, -2.54, 2.87], ["Ta", 13.2, -2.54, 5.74], ["Ta", 11.73, 0.01, -2.87], ["Ta", 11.74, 0.0, -0.01], ["Ta", 11.74, 0.0, 2.86], ["Ta", 11.74, 0.0, 5.74], ["Ta", 11.74, -0.01, 8.6], ["Ta", 11.73, 0.0, 11.47], ["Ta", 10.26, 2.55, -5.74], ["Ta", 10.26, 2.55, -2.87], ["Ta", 10.27, 2.55, 0.01], ["Ta", 10.28, 2.54, 2.87], ["Ta", 10.28, 2.53, 5.73], ["Ta", 10.27, 2.53, 8.6], ["Ta", 16.13, -2.54, 5.74], ["Ta", 8.8, 5.09, 0.01], ["Ta", 8.8, 5.09, 2.87], ["Ta", 8.8, 5.09, 5.74], ["Ta", 8.8, 5.08, 8.6], ["Ta", 7.33, 7.63, 2.87], ["Ta", 7.33, 7.63, 5.74], ["Ta", 16.14, -2.54, 0.0], ["Ta", 16.13, -2.54, 2.87], ["Ta", 14.68, 0.0, -0.01], ["Ta", 14.67, 0.0, 2.87], ["Ta", 14.67, -0.01, 5.74], ["Ta", 14.67, 0.0, 8.61], ["Ta", 13.2, 2.55, -2.87], ["Ta", 13.21, 2.54, -0.01], ["Ta", 13.21, 2.54, 2.87], ["Ta", 13.21, 2.54, 5.73], ["Ta", 13.2, 2.53, 8.6], ["Ta", 13.2, 2.54, 11.47], ["Ta", 11.73, 5.09, -2.87], ["Ta", 11.73, 5.09, 0.0], ["Ta", 11.74, 5.08, 2.87], ["Ta", 11.74, 5.08, 5.74], ["Ta", 11.75, 5.08, 8.6], ["Ta", 10.27, 7.63, 0.0], ["Ta", 10.27, 7.63, 2.87], ["Ta", 10.26, 7.63, 5.73], ["Ta", 17.6, 0.0, 2.87], ["Ta", 17.6, 0.0, 5.74], ["Ta", 16.14, 2.54, 0.0], ["Ta", 16.14, 2.54, 2.87], ["Ta", 16.14, 2.54, 5.74], ["Ta", 16.14, 2.54, 8.6], ["Ta", 14.67, 5.09, -0.01], ["Ta", 14.67, 5.08, 2.87], ["Ta", 14.67, 5.08, 5.74], ["Ta", 13.2, 7.63, -2.87], ["Ta", 13.2, 7.63, 0.0], ["Ta", 13.2, 7.63, 2.87], ["Ta", 19.07, 2.54, 2.87], ["Ta", 19.07, 2.54, 5.74], ["Ta", 17.61, 5.08, 2.86], ["Ta", 16.13, 7.63, 0.0]]}, "notes_on_the_results": {"doubts": ["This method couldn't resolve the resistivity, so none is given. The perfect crystal should give zero, but on average over the functionals it gives over half as much as these cells, as the fit can take low transitions between a crystal's own bands for scattering."]}, "run_times": ["relaxations with the learned potential PET-MAD, and not DFT, 4 runs (204 atoms): 25 to 38 s each on 4 vCPUs (AMD EPYC).", "PBEsol relaxation, in VASP, 4 runs (204 atoms): 914 to 2,091 s each on 32 vCPUs (AMD EPYC).", "r²SCAN single point with optical matrix elements, in VASP, 6 runs (204 atoms): 920 to 1,294 s each on 32 vCPUs (AMD EPYC, Intel Xeon).", "PBEsol single point with optical matrix elements, in VASP, 6 runs (204 atoms): 705 to 1,326 s each on 32 vCPUs (AMD EPYC, Intel Xeon).", "LDA single point with optical matrix elements, in VASP, 6 runs (204 atoms): 591 to 1,711 s each on 32 vCPUs (AMD EPYC)."]}